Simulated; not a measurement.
{"formula": "Hf2Pt4Zn3", "space_group": "C2/m", "property": "Bader charges", "method": {"name": "r²SCAN, with Bader's analysis of the density", "program": "our DFT code", "known_error": "In our tests on over 100 crystals, our DFT code's and VASP's mean charges of an element differed by 0.01 e in the median, and by about 0.3 e at most, in perchlorates, where our DFT code's match a calculation with all the electrons."}, "notes": ["Sites are numbered by element in the order of the structure's list, and are given only where an element's atoms differ by 0.05 e or more.", "A Bader charge is not an oxidation state: in a salt it's usually smaller, and in an alloy it also counts how the atoms share the space.", "Our own script averages the atoms' charges, and gives any maximum of the density on a bond between two like atoms of a non-metal or metalloid to those atoms.", "Electrons between the atoms, as in an electride, count as an atom's unless the density has a maximum there.", "The values leave out spin–orbit coupling."], "values": {"mean_charges_e": {"Hf": 1.85, "Pt": -1.14, "Zn": 0.29}, "charges_of_unlike_sites_e": {"Pt1": -1.18, "Pt2": -1.1, "Zn1": 0.39, "Zn2": 0.24}, "mean_basin_volumes_Å3": {"Hf": 12.2, "Pt": 20.3, "Zn": 12.1}}, "structure": {"cell": {"a": 8.701, "b": 4.042, "c": 8.46, "beta": 107.51}, "sites": [["Hf", "4i", 0.3171, 0, 0.7759], ["Pt", "4i", 0.0276, 0, 0.3355], ["Pt", "4i", 0.3435, 0, 0.1101], ["Zn", "2a", 0, 0, 0], ["Zn", "4i", 0.3509, 0, 0.4444]], "relaxed_in": "r²SCAN", "starting_structure": "a calculated one from the Alexandria database"}, "ground_state": {"method": "r²SCAN", "program": "our DFT code", "energy_above_hull_meV_per_atom": 52, "magnetic_order": "none"}, "run_times": {"this_property": ["Our DFT code, r²SCAN single point with Bader charges (9 atoms, 576 k-points): 15 s on 16 vCPUs (AMD EPYC)."]}}